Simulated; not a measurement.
{"formula": "MnAs2S4", "space_group": "C2/m", "property": "electric field gradients and quadrupole couplings", "method": {"name": "r²SCAN+rVV10", "program": "dft", "known_error": "In our tests on 74 crystals, none a known magnet or with a U, 83 quadrupole couplings lay typically 10% from the measured ones, but small ones can be far off, and in four salts with nearly degenerate d orbitals Fe's Mössbauer splittings were mostly 1.6 to 3 times too large."}, "notes": ["The gradients are for atoms at rest. Vzz is the tensor's principal value of largest size. A coupling is the size of eQVzz/h, for the isotope's tabulated quadrupole moment Q (Stone, IAEA, INDC(NDS)-0833, 2021). A site's number counts its element's sites in the structure's order.", "The gradients are those of the magnetic state, whose order, uneven filling of the orbitals or slight distortion can give a site a gradient or an asymmetry that the structure's symmetry forbids. Where it makes a site's atoms differ, the largest is given. An NQR line leaves out the hyperfine field of that order, which would split it.", "The remaining notes are on the crystal's structure and ground state.", "Without a U, the gap in r²SCAN+rVV10 of a compound with moments on an open d shell can be several times too narrow.", "r²SCAN+rVV10 can choose the wrong magnetic order, or give one to a crystal that really has none."], "values": {"sites": {"Mn1": {"Vzz_1e21_V_per_m2": -1.14, "asymmetry": 0.66, "isotope": "55Mn", "quadrupole_coupling_size_MHz": 9.11, "highest_NQR_line_MHz": 2.55}, "Mn2": {"Vzz_1e21_V_per_m2": -0.94, "asymmetry": 0.43, "isotope": "55Mn", "quadrupole_coupling_size_MHz": 7.48, "highest_NQR_line_MHz": 2.17}, "As1": {"Vzz_1e21_V_per_m2": -12.4, "asymmetry": 0.02, "Vzz_axis": "at 35° to its shortest bond (to S)", "isotope": "75As", "quadrupole_coupling_size_MHz": 93.1, "highest_NQR_line_MHz": 46.5}, "As2": {"Vzz_1e21_V_per_m2": -15.9, "asymmetry": 0.02, "Vzz_axis": "at 30° to its shortest bond (to S)", "isotope": "75As", "quadrupole_coupling_size_MHz": 119, "highest_NQR_line_MHz": 59.7}, "S1": {"Vzz_1e21_V_per_m2": -14.2, "asymmetry": 0.43, "isotope": "33S", "quadrupole_coupling_size_MHz": 23.8, "highest_NQR_line_MHz": 12.2}, "S2": {"Vzz_1e21_V_per_m2": -13.5, "asymmetry": 0.49, "isotope": "33S", "quadrupole_coupling_size_MHz": 22.7, "highest_NQR_line_MHz": 11.8}, "S3": {"Vzz_1e21_V_per_m2": 13.6, "asymmetry": 0.39, "isotope": "33S", "quadrupole_coupling_size_MHz": 22.8, "highest_NQR_line_MHz": 11.7}, "S4": {"Vzz_1e21_V_per_m2": 11.9, "asymmetry": 0.44, "isotope": "33S", "quadrupole_coupling_size_MHz": 20.0, "highest_NQR_line_MHz": 10.3}}}, "structure": {"cell": {"a": 12.737, "b": 3.573, "c": 14.489, "beta": 115.61}, "sites": [["Mn", "2a", 0, 0, 0], ["Mn", "2c", 0, 0, 0.5], ["As", "4i", 0.2435, 0, 0.3805], ["As", "4i", 0.3643, 0, 0.1247], ["S", "4i", 0.0043, 0, 0.1768], ["S", "4i", 0.1746, 0, 0.6783], ["S", "4i", 0.3426, 0, 0.9613], ["S", "4i", 0.3866, 0, 0.5433]], "relaxed_in": "r²SCAN+rVV10", "starting_structure": "a guess, made by putting other elements into a known structure and scaling its cell"}, "ground_state": {"method": "r²SCAN+rVV10", "program": "dft", "energy_above_hull_meV_per_atom": 30, "magnetic_order": "antiferromagnetic"}, "notes_on_the_results": {"notes": ["By Löwdin's projections, As1's p orbital along the axis of Vzz holds 0.97 electrons, and the two across it 0.82 each on average; As2's p orbital along the axis of Vzz holds 1.00 electrons, and the two across it 0.82 each on average. These counts move charge from anions to cations, so they compare only between sites with like neighbours, and to about 0.03 electron. In our tests an imbalance of under 0.2 electron followed the gradient poorly."]}, "run_times": {"this_property": ["r²SCAN+rVV10 single point with electric field gradients (28 atoms, 72 k-points, spin-polarised): 48 s on 16 vCPUs (AMD EPYC).", "r²SCAN+rVV10 single point (28 atoms, 72 k-points, spin-polarised): 54 s on 16 vCPUs (AMD EPYC).", "Together these used 27 vCPU-minutes."]}}